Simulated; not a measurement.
{"material": "amorphous Ge₂₈As₂₅Se₂₆S₂₁", "family": "infrared chalcogenide glasses", "design": {"base": "Ge", "second": "As", "second_percent": 25, "third": "Se", "third_percent": 26, "fourth": "S", "fourth_percent": 21}, "nominal_atomic_percent": {"As": 25.0, "Ge": 28.0, "S": 21.0, "Se": 26.0}, "method": "One cell of this glass, which learned potentials quenched from the melt and DFT then relaxed. One cell's values scatter about the glass's. The melts were cooled under a load, which was chosen to bring six trial glasses near their measured densities. So fast a quench leaves more disorder than a real glass has, and the composition may really crystallise or unmix. VASP then calculated the cells in r²SCAN+rVV10 at one k-point, without spin. A cell counts as relaxed if no force is over 0.15 eV/Å. A learned potential proposes how the ions follow a strain or a field, and directions in which it slides are pinned. That can leave one cell's modulus a fifth too high. The moduli are Voigt's averages, an upper bound. Neighbours are counted within 0.4 Å of the sum of their covalent radii but not across four-membered rings, and their means are over the atoms. The mean bond length averages each kind of bond's median. The formation energy is from the elements' crystals and molecules, whose runs had their own cutoff and k-meshes, with no correction. The electrons' responses are plain r²SCAN's. The spectrum is of independent electrons on a finer mesh, with the empty bands raised by HSE06's shift. Tauc's line is fitted where α is 100,000 to 400,000 per cm. The index is at 1550 nm, from that spectrum alone. The index leaves out the defects' absorption, below the Tauc gap or under 0.25 eV in r²SCAN. A nearly gapless cell's index can be a fifth from the others'.", "check_against_measurements": {"summary": "Against measurements on chalcogenide films and glasses, this method's mean error, and its root-mean-square error in a change, were: density 3% low and 4% (32 cases, and 1 with no value); Young's modulus 14% low and 20% (32 cases); index 7% high and 11% (18 cases); dielectric constant κ 4% high and 24% (8 cases, and 2 with no value); Tauc gap 22% low and 29% (27 cases). Over amorphous materials of all sorts, they were 1% high and 2% for 50 bond lengths, and 1% high and 13% for 53 coordination numbers. Between like materials the Tauc gap did no better than predicting no change. There were too few cases to judge dielectric constant κ. No formation energy or thermal conductivity was compared.", "properties": {"density": {"bar": "met", "least_change_taken_as_resolved": "10%"}, "Young's modulus": {"bar": "missed, with an error in a change of 20%, against a bar of 13% and 44% for predicting no change", "least_change_taken_as_resolved": "22%"}, "refractive index": {"bar": "missed, with an error in a change of 11%, against a bar of 3.5% and 22% for predicting no change", "least_change_taken_as_resolved": "13%"}, "mean bond length": {"bar": "missed, with an error in a change of 2.7% among films, against a bar of 2% and 22% for predicting no change", "least_change_taken_as_resolved": "4%"}, "mean coordination number": {"bar": "missed, with an error in a change of 13% (15% among films), against a bar of 10% and 69% for predicting no change", "least_change_taken_as_resolved": "17%"}}, "failed": {"Tauc gap, between like materials": "an error in a change of 29%, against a bar of 9% and 24% for predicting no change"}}, "atoms_in_the_cell": {"As": 24, "Ge": 27, "S": 20, "Se": 25}, "density_g_per_cm3": 4.152, "youngs_modulus_gpa": 28.614, "mean_coordination": 2.792, "mean_bond_length_angstrom": 2.392, "formation_energy_ev_per_atom": -0.117, "static_dielectric_constant": 11.798, "refractive_index": 2.939, "tauc_gap_ev": 1.362, "bulk_modulus_gpa": 20.047, "shear_modulus_gpa": 11.336, "electronic_dielectric_constant": 8.155, "hse06_gap_between_levels_at_gamma_ev": 1.056, "failures": [], "structure_from_the_learned_potential": {"cubic_cell_side_angstrom": 13.658, "positions_angstrom": {"As": [[2.218, 6.853, 4.107], [10.855, 9.469, 5.27], [8.223, 10.216, 7.865], [2.735, 1.423, 13.534], [0.738, 1.562, 10.175], [7.366, 12.121, 9.24], [10.128, 11.312, 6.749], [0.615, 0.694, 12.449], [12.744, 12.743, 9.059], [3.326, 4.148, 8.947], [0.481, 6.547, 7.929], [9.183, 7.718, 5.884], [12.184, 7.264, 2.663], [4.291, 8.202, 4.411], [13.008, 13.591, 1.761], [4.795, 11.48, 6.707], [1.877, 3.635, 10.879], [3.275, 5.297, 5.757], [1.532, 4.45, 7.273], [11.926, 10.516, 8.246], [1.576, 12.046, 12.412], [5.622, 0.1, 1.638], [13.228, 11.01, 1.515], [1.895, 8.646, 7.765]], "Ge": [[13.6, 13.51, 6.853], [1.67, 3.202, 1.172], [11.023, 7.266, 12.837], [2.401, 13.648, 9.337], [7.249, 2.71, 5.658], [12.17, 6.326, 9.58], [5.106, 7.494, 8.761], [2.213, 11.188, 1.955], [10.096, 6.542, 3.875], [11.992, 0.279, 4.059], [2.881, 10.197, 4.239], [7.508, 5.122, 8.124], [11.37, 3.966, 11.966], [5.168, 8.037, 0.606], [13.189, 4.034, 3.766], [5.433, 0.202, 7.27], [3.108, 5.591, 2.217], [10.643, 6.514, 7.503], [4.602, 11.499, 0.91], [4.928, 9.439, 11.761], [7.6, 4.22, 11.949], [9.116, 4.377, 1.776], [8.833, 0.852, 13.06], [3.81, 7.499, 6.696], [8.634, 0.931, 2.845], [9.55, 12.329, 10.3], [11.229, 9.433, 1.892]], "S": [[7.309, 7.197, 8.967], [1.935, 11.596, 10.236], [7.446, 12.75, 2.444], [9.819, 0.426, 4.635], [8.35, 6.437, 2.539], [13.208, 2.778, 1.828], [3.308, 8.542, 13.073], [5.145, 11.562, 12.366], [11.689, 5.968, 0.887], [12.406, 4.119, 9.847], [10.095, 1.304, 1.195], [5.712, 9.779, 1.916], [4.096, 12.035, 4.658], [3.118, 3.445, 2.871], [9.635, 12.521, 12.525], [9.778, 10.219, 3.394], [5.22, 6.057, 1.587], [4.768, 9.573, 9.563], [9.663, 4.537, 7.912], [2.145, 13.48, 7.111]], "Se": [[10.669, 10.229, 10.245], [6.67, 7.982, 12.432], [1.597, 13.478, 2.669], [10.612, 4.145, 3.942], [6.557, 3.708, 9.74], [12.613, 6.355, 6.124], [6.471, 1.048, 13.17], [12.942, 1.901, 5.577], [13.101, 10.918, 12.787], [6.89, 10.608, 5.897], [12.921, 7.655, 11.41], [4.919, 1.823, 5.678], [1.68, 5.429, 0.33], [4.642, 0.617, 9.511], [12.885, 12.02, 5.148], [10.753, 0.348, 9.09], [9.73, 5.896, 11.352], [3.499, 6.291, 10.071], [1.067, 9.771, 5.84], [9.873, 9.156, 13.609], [3.835, 2.847, 12.005], [9.334, 2.437, 11.33], [6.636, 5.123, 5.958], [7.271, 2.865, 3.034], [7.746, 0.297, 7.745]]}}, "structure_relaxed_by_dft": {"cubic_cell_side_angstrom": 13.661, "positions_angstrom": {"As": [[2.23, 6.946, 4.075], [10.772, 9.534, 5.26], [8.221, 10.239, 7.847], [2.689, 1.436, 13.612], [0.812, 1.559, 10.182], [7.384, 12.149, 9.241], [10.117, 11.399, 6.748], [0.59, 0.73, 12.453], [12.777, 12.737, 9.04], [3.458, 4.129, 8.872], [0.578, 6.52, 7.892], [9.166, 7.751, 5.976], [12.047, 7.426, 2.64], [4.351, 8.263, 4.376], [12.853, 13.394, 1.673], [4.788, 11.502, 6.668], [1.987, 3.648, 10.817], [3.307, 5.369, 5.708], [1.617, 4.399, 7.194], [11.939, 10.521, 8.197], [1.54, 12.042, 12.501], [5.661, 0.056, 1.592], [13.043, 10.878, 1.644], [1.978, 8.652, 7.771]], "Ge": [[0.006, 13.479, 6.828], [1.577, 3.203, 1.231], [10.878, 7.254, 12.856], [2.445, 13.597, 9.399], [7.179, 2.688, 5.717], [12.288, 6.33, 9.562], [5.209, 7.521, 8.723], [2.225, 10.911, 1.644], [10.041, 6.594, 3.929], [12.026, 0.251, 4.014], [2.889, 10.221, 4.12], [7.578, 5.1, 8.187], [11.374, 3.951, 11.972], [5.231, 7.981, 0.601], [13.164, 4.112, 3.768], [5.412, 0.201, 7.283], [3.082, 5.603, 2.224], [10.697, 6.545, 7.539], [4.699, 11.439, 0.939], [4.977, 9.425, 11.75], [7.648, 4.208, 12.055], [9.084, 4.396, 1.861], [8.856, 0.849, 13.057], [3.897, 7.561, 6.658], [8.629, 0.954, 2.883], [9.579, 12.347, 10.292], [10.941, 9.534, 1.851]], "S": [[7.41, 7.198, 8.987], [1.918, 11.558, 10.327], [7.49, 12.754, 2.425], [9.872, 0.56, 4.67], [8.266, 6.44, 2.634], [13.098, 2.834, 1.86], [3.359, 8.547, 13.101], [5.297, 11.521, 12.382], [11.598, 6.018, 0.927], [12.436, 4.12, 9.867], [10.075, 1.339, 1.213], [5.921, 9.703, 1.859], [4.081, 12.068, 4.625], [2.988, 3.476, 2.973], [9.671, 12.524, 12.532], [9.522, 10.209, 3.469], [5.211, 5.972, 1.569], [4.822, 9.593, 9.538], [9.733, 4.532, 7.917], [2.207, 13.443, 7.149]], "Se": [[10.711, 10.243, 10.23], [6.652, 7.846, 12.353], [1.552, 13.313, 2.326], [10.579, 4.203, 4.031], [6.571, 3.748, 9.821], [12.669, 6.458, 6.126], [6.514, 1.099, 13.13], [13.056, 1.837, 5.537], [13.033, 10.924, 12.882], [6.927, 10.733, 5.849], [12.816, 7.679, 11.467], [4.833, 1.857, 5.736], [1.612, 5.428, 0.368], [4.673, 0.62, 9.553], [12.922, 11.989, 5.121], [10.791, 0.363, 9.08], [9.69, 5.839, 11.323], [3.558, 6.302, 9.982], [1.142, 9.795, 5.881], [9.615, 9.083, 13.581], [3.851, 2.858, 12.078], [9.353, 2.42, 11.319], [6.602, 5.105, 6.064], [7.215, 2.858, 3.104], [7.754, 0.316, 7.707]]}}, "run_times": ["melt and quench on a learned NEP in LAMMPS, and an anneal on PET-MAD-S 1.6, 6 runs (96 to 104 atoms): 1,099 to 1,202 s each on 4 vCPUs (AMD EPYC).", "r²SCAN+rVV10 relaxation in VASP, 6 runs (96 to 104 atoms): 508 to 1,460 s each on 16 vCPUs (AMD EPYC).", "r²SCAN response to a field in VASP, 3 runs (96 to 104 atoms): 1,895 to 2,577 s each on 16 vCPUs (AMD EPYC, Intel Xeon).", "r²SCAN+rVV10 force constants in VASP, 3 runs (96 to 104 atoms): 514 to 1,035 s each on 16 vCPUs (AMD EPYC).", "r²SCAN+rVV10 elastic constants in VASP, 6 runs (96 to 104 atoms): 827 to 1,537 s each on 16 vCPUs (AMD EPYC).", "HSE06 levels in VASP, 4 runs (96 to 104 atoms): 94 to 220 s each on 16 vCPUs (AMD EPYC, Intel Xeon).", "r²SCAN optical spectrum in VASP, 4 runs (96 to 104 atoms): 440 to 714 s each on 16 vCPUs (AMD EPYC, Intel Xeon).", "r²SCAN response to a field in VASP, with no result: 110 s on 16 vCPUs (AMD EPYC)."]}